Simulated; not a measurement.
{"formula": "CsPtAtO6", "space_group": "P312", "property": "refractive index and optical absorption", "method": {"name": "r²SCAN by independent particles, moved to HSE06's gap, without excitons, local fields, phonons or spin–orbit coupling", "program": "dft", "known_error": "In our tests on 54 crystals with direct gaps over 1.2 eV, it missed the refractive index measured below the gap by 3% on average, while Abbe numbers were about a quarter too high, and absorption near the edge was often only half the measured."}, "notes": ["If p, d or f levels of Pt and At form a band edge, spin–orbit coupling mixes them, which can brighten a weak or forbidden transition, though not one that parity forbids.", "The onsets share the error of HSE06's gap. We have no test on such crystals, and in our tests on nine compounds of Pd, Pt or Ir without moments, none an oxide, fluoride or chloride, HSE06 missed the measured gap by 0.3 eV on average, either way.", "The remaining notes are on the crystal's structure and ground state.", "Nearly all the compounds of At from which the hull is built are copies of like elements' compounds, so a missing competing phase is likelier than usual.", "Spin–orbit coupling, left out unless a result names it, is strong in At. In our r²SCAN tests it raised four astatides' formation energies by 0.2 eV per At atom, lowered KAtF₄'s by as much, and narrowed the astatides' gaps by up to 0.9 eV.", "In our tests on compounds of Rh, Ir, Pd, Pt or Au with oxygen or a halogen, the gap in r²SCAN was typically 30 to 50% narrower than HSE06's, which may itself be too wide.", "With spin–orbit coupling a gap in r²SCAN is usually too narrow, so it needn't be nearer the real one than the gap without."], "caution": "Some of these results are doubtful; see the notes after them.", "values": {"refractive_index_at_long_wavelengths": 2.27, "electronic_permittivity": 5.14, "refractive_index_at_589_nm": 2.95, "refractive_index_at_589_nm_by_polarisation": {"across c": 3.32, "along c": 2.02}, "birefringence_at_long_wavelengths": 0.484, "birefringence_at_589_nm": 1.3, "abbe_number": null, "onset_of_direct_absorption_at_1_per_μm_eV": 2.29, "onset_above_band_gap_eV": 0.17, "onset_of_direct_absorption_at_10_per_μm_eV": 2.29, "direct_absorption_at_589_nm_per_μm": 0, "efficiency_of_an_ideal_solar_cell_0.5_μm_thick_by_direct_absorption_percent": 14.9}, "structure": {"cell": {"a": 5.346, "c": 6.842}, "sites": [["Cs", "1a", 0, 0, 0], ["Pt", "1d", "1/3", "2/3", 0.5], ["At", "1f", "2/3", "1/3", 0.5], ["O", "6l", 0.0095, 0.3726, 0.661]], "relaxed_in": "r²SCAN", "starting_structure": "a guess, made by putting other elements into another crystal's structure, with its cell estimated from like compounds, by learned potentials and a fit to DFT's volumes"}, "ground_state": {"method": "r²SCAN", "program": "dft", "energy_above_hull_meV_per_atom": 73, "magnetic_order": "none"}, "notes_on_the_results": {"notes": ["Every transition is moved up by 0.99 eV, which makes the least direct gap 2.29 eV, as in HSE06. The band gap in HSE06 is 2.12 eV, and without phonons nothing is absorbed between the two.", "The transition across r²SCAN's least direct gap, at M, is weak: its Kane energy 2|p|²/m is 0.20 eV, as a mean over polarisations (0.30 across c and 0.01 along c). No transition at that point up to 3.0 eV higher has a mean Kane energy of 1 eV. But absorption is strong just above that gap, so the transition across the least direct gap doesn't describe the edge.", "The polarisations' onsets lie close together: their spread, from where one reaches 1 per μm to where all do, is 0.01 eV.", "Up to 9 eV, the mean ε₂, smoothed by 0.1 eV, has 6 peaks, of which the lowest in energy and the most prominent are 9.7 at 2.4 eV, 3.0 at 4.1 eV, 4.0 at 5.8 eV and 5.6 at 6.8 eV.", "The mean index doesn't rise from 656 nm to 486, where it is 2.65 and 1.80, so it has no Abbe number.", "Sunlight (AM1.5G) offers 12.1 mA/cm² above the band gap of 2.12 eV, of which a film 500 nm thick on a mirror, with no reflection at its front, absorbs 9.0 by direct transitions. With only the radiative loss of a perfect absorber with that gap, a film's efficiency would be 14.9%.", "Spin–orbit coupling, which is left out, narrows the least direct gap by 0.30 eV, and may move the onsets by as much. The absorption at 589 nm could then be much stronger. A solar cell's efficiency could be far from this one."]}, "run_times": {"this_property": ["HSE06 single point with band energies (9 atoms, 81 k-points, bands at 5 k-points): 58 s on 16 vCPUs (Intel Xeon).", "r²SCAN single point with independent-particle optics, 2 runs (9 atoms, 108 k-points): 20 s (1 k-point for the optics, 18 empty bands) and 9.9 min (39 empty bands, k·p interpolation between the k-points) on 4 vCPUs (Intel Xeon).", "Together these used 56 vCPU-minutes."]}}